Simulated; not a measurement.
{"formula": "LiSrBO3", "space_group": "P2_1/c", "property": "the band gap in LAK, TASK, mTASK or HLE17, semilocal stand-ins for a hybrid", "method": {"name": "a meta-GGA made for gaps, starting from the crystal as relaxed in r²SCAN", "program": "VASP 6.6.1", "settings": {"functional": "mTASK"}, "run_in": "mTASK", "in_general": "Each meta-GGA is self-consistent on the ground state's structure and magnetic order, without spin–orbit coupling. Against measured gaps, our mean signed errors for s–p semiconductors and for insulators over 4.5 eV were: TASK +0.1 and −0.5 eV, mTASK +0.4 and +0.5, LAK −0.2 and −2.4, HLE17 −0.3 and −1.7, and r²SCAN −0.6 and −2.5. All were low for oxides with empty d shells, and TASK averaged −0.7 in oxides and fluorides. VASP gives the levels, and our own scripts find the band edges. Any check in GPAW calls Libxc through a wrapper of our own for LAK and HLE17, and makes some of its PAW files afresh."}, "values": {"band_gap_in_mTASK_in_eV": 7.84, "excess_of_the_least_direct_gap_over_the_band_gap_in_mTASK_in_eV": 0}, "structure": {"cell": {"a": 6.478, "b": 6.699, "c": 7.682, "beta": 122.64}, "sites": [["Li", "4e", 0.0915, 0.0918, 0.1937], ["Sr", "4e", 0.3347, 0.6238, 0.135], ["B", "4e", 0.2359, 0.135, 0.9256], ["O", "4e", 0.0582, 0.1123, 0.7168], ["O", "4e", 0.2574, 0.5098, 0.5621], ["O", "4e", 0.3851, 0.1997, 0.4924]], "relaxed_in": "r²SCAN", "starting_structure": "a measured one from the Crystallography Open Database"}, "notes_on_the_results": {"notes": ["Band gap in mTASK, by VASP, on the structure that r²SCAN gave: 7.84 eV, direct, at the zone-boundary point k = (0.5, 0, 0). Here k is in the reciprocal axes of the conventional cell.", "Band gap in r²SCAN itself, by our DFT code in the ground state: 5.16 eV, indirect, from the zone-boundary point k = (0.5, 0, 0) to Γ."]}, "run_times": {"this_calculation": ["VASP, mTASK ground state and band-edge search (24 atoms, 36 k-points): 7.5 min on 16 vCPUs (AMD EPYC)."]}}